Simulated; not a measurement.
{"formula": "TiNi3Al2", "space_group": "P4/mmm", "property": "optical response and colour of a metal", "method": {"name": "r²SCAN", "program": "dft", "known_error": "In our tests on 21 metals, its reflectance near 633 nm missed the measured one by 4 percentage points in the median, but by 19 to 28 in copper, TiN and AuAl₂, and in an earlier test by 38 in VN."}, "notes": ["The spectrum is that of independent particles, without local fields or spin–orbit coupling. The free electrons' damping isn't calculated, but taken as 0.1 eV. The transitions between bands are smeared by 0.1 eV, and their lifetimes, which would smooth peaks and dips, are left out.", "A reflectance is a flat surface's at normal incidence, and the colour is that of its mirror reflection in daylight. They and ε are means over polarisations. The film is free-standing and has that mean ε, and the sunlight is AM1.5G. The sphere is far smaller than the wavelength, and a value for a range is a mean over photon energy. The dip is the lowest clear local minimum from 390 to 750 nm, and its place is only rough.", "These are the figures of the magnetic order that is given, and can change much with that order. The plasma energy and colour can be far off if the moments are false.", "The lowest plasmon is taken as the first energy at which ε₁ rises through zero with an ε₂ under 2, or under 5 if that zero is sharp. The strongest peak of energy loss can lie far higher. Over 8 eV ε₁ often grazes zero, so the plasmon can be many eV wide, and another zero could have counted. Its energy hasn't been tested against measurement.", "The remaining notes are on the crystal's structure and ground state.", "r²SCAN can give a metal moments that are too large, or that the real one lacks, and can choose the wrong order."], "caution": "The crystal's structure or ground state is in some doubt; see the notes after the results.", "structure": {"cell": {"a": 2.83, "c": 9.182}, "sites": [["Ti", "1a", 0, 0, 0], ["Ni", "1d", 0.5, 0.5, 0.5], ["Ni", "2h", 0.5, 0.5, 0.1872], ["Al", "2g", 0, 0, 0.3409]], "relaxed_in": "r²SCAN", "starting_structure": "a calculated one from the Alexandria database"}, "values": {"unscreened_plasma_energy_of_free_electrons_eV": 5.4, "least_unscreened_plasma_energy_over_polarisations_eV": 4.44, "polarisation_of_plasmon_and_onset": "across c", "lowest_plasmon_eV": 17.42, "interband_onset_eV": null, "reflectance_percent": {"450 nm": 44, "550 nm": 42, "633 nm": 36, "650 nm": 37}, "permittivity_at_633_nm": {"ε1": 3.4, "ε2": 9.1}, "dip_in_reflectance": {"wavelength_nm": 630, "reflectance_percent": 36}, "interband_ε2": {"0.5 eV": 54, "0.75 eV": 43, "1 eV": 23, "1.25 eV": 13, "1.5 eV": 10, "2 eV": 9.5, "3 eV": 14, "5 eV": 11}, "colour_CIELAB": {"L*": 70, "a*": -4, "b*": -3, "C*": 5}, "sunlight_absorbed_by_an_opaque_piece_percent": 41, "daylight_through_a_10_nm_film_percent": 34, "width_of_hyperbolic_range_eV": 0.0, "absorption_of_a_small_sphere_in_water_um2_per_um3": {"400 to 700 nm": 17, "700 to 1350 nm": 8.6}, "mean_interband_ε2_from_800_to_2500_nm": 27}, "ground_state": {"method": "r²SCAN", "program": "dft", "energy_above_hull_meV_per_atom": 71, "magnetic_order": "antiferromagnetic", "kind_of_order_is_decided_in_this_method": false}, "notes_on_the_results": {"notes": ["The free electrons' plasma energy is 5.40 eV (5.8 across c and 4.4 along c). The plasmon is given for light polarised across c, where the crystal conducts best. That polarisation's ε₁ first rises through zero at 1.78 eV, but with an ε₂ of 8.7 that is too damped to count as a plasmon. The lowest zero that is sharp, or has little loss, is the plasmon at 17.42 eV.", "Up to 8 eV, the mean ε₂ of the transitions between bands has a local peak of 14 at 2.4 eV. For light polarised across c, the ε₂ of the transitions between bands is already over 1 at 0.3 eV, the lowest energy that is looked at, so no onset is given. A clear window, in which it stays under 1 just above the plasmon, is looked for only where the plasmon lies under 5 eV.", "At 633 nm, depending on the polarisation, it reflects 38% across c and 31% along c, a contrast of 6 points by the unrounded values.", "Between 0.5 and 5 eV, a small sphere of it in water absorbs with its most prominent peak at 1.81 eV, where its cross-section for each volume is 22 μm² per μm³ and ε is −4.2 + 6.0i for the polarisation that absorbs most. By 5 eV that cross-section has risen further, to 49. The sphere's plasmon needs ε₁ near −3.5 and a small ε₂.", "From 1.78 eV to 1.93 eV, ε₁ is negative for one polarisation and positive for another. But to count as hyperbolic it has to be larger in size than ε₂ in both, and no such range is 0.05 eV wide. Within that stretch it comes nearest at 1.88 eV, where ε is 3.0 + 9.3i across c and −1.9 + 5.7i along c.", "The remaining notes are on the crystal's structure and ground state.", "Another structure of this formula, one from Alexandria in space group P-3m1, lies 59 meV per atom below the crystal.", "The magnetic order is undecided, since the lowest states are too close to rank with confidence."]}, "run_times": {"this_property": ["r²SCAN single point with independent-particle optics (12 atoms, 648 k-points, 165 bands, k·p interpolation between the k-points, spin-polarised): 98 s on 16 vCPUs (AMD EPYC)."]}}